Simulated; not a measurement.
{"formula": "PtS", "space_group": "P4_2/mmc", "property": "Seebeck coefficient against doping and temperature", "of": {"carriers": "electrons"}, "method": {"name": "Boltzmann equation at a constant relaxation time, on HSE06's bands with spin–orbit coupling, as our own script fitted them to its levels and r²SCAN's", "program": "The DFT code and BoltzTraP2 26.3.1", "known_error": "In our tests on 16 doped crystals with gaps under 1 eV in r²SCAN, it missed 66 measured coefficients by 20 μV/K in the median, and nine in ten by under 70."}, "notes": ["BoltzTraP2 interpolated the bands from 347 k-points that symmetry leaves distinct, and misses further points near the edges by about 1 meV.", "Each mass is that of one parabolic band with as many electrons and the same conductivity or Seebeck coefficient.", "The values without an axis are for grains of all orientations side by side.", "While one sign of carrier conducts, the coefficient depends on how the relaxation time changes with energy, and not on its length. The second set of values has scattering in proportion to the density of states, which in doped crystals missed measurements by more, nearly always falling short, and sometimes had the wrong sign.", "Doping only moves the Fermi level in the static crystal's bands, which is crude at 10²¹ per cm³. Phonon drag and polarons are left out, and whether the crystal can be so doped or so heated isn't calculated."], "caution": "The crystal's structure or ground state is in some doubt; see the notes after the results.", "structure": {"cell": {"a": 3.495, "c": 6.112}, "sites": [["Pt", "2c", 0, 0.5, 0], ["S", "2e", 0, 0, 0.25]], "relaxed_in": "r²SCAN", "starting_structure": "a measured one from the Crystallography Open Database"}, "values": {"net_doping_per_cm3": [1e+18, 1e+19, 1e+20, 1e+21], "seebeck_coefficient_microvolt_per_K": {"300 K": [-488, -293, -122, -44], "600 K": [-590, -393, -208, -83], "900 K": [-658, -460, -269, -118]}, "seebeck_coefficient_with_scattering_by_density_of_states_microvolt_per_K": {"300 K": [-436, -243, -80, -18], "600 K": [-522, -325, -139, -31], "900 K": [-577, -380, -189, -51]}, "seebeck_coefficient_by_axis_microvolt_per_K": {"a": {"300 K": [-489, -294, -122, -44], "600 K": [-591, -394, -208, -83], "900 K": [-658, -461, -270, -118]}, "c": {"300 K": [-488, -292, -122, -43], "600 K": [-589, -392, -207, -83], "900 K": [-657, -460, -269, -119]}}, "conductivity_over_relaxation_time_1e18_per_ohm_m_s": {"300 K": [0.079, 0.79, 7.6, 57], "600 K": [0.073, 0.73, 7.0, 56], "900 K": [0.066, 0.66, 6.4, 53]}, "conductivity_over_relaxation_time_by_axis_1e18_per_ohm_m_s": {"a": {"300 K": [0.06, 0.6, 5.9, 44], "600 K": [0.056, 0.56, 5.4, 43], "900 K": [0.051, 0.51, 4.9, 41]}, "c": {"300 K": [0.12, 1.2, 11, 83], "600 K": [0.11, 1.1, 10, 80], "900 K": [0.096, 0.96, 9.3, 77]}}, "undoped_seebeck_coefficient_microvolt_per_K": {"900 K": -365}, "undoped_seebeck_coefficient_with_scattering_by_density_of_states_microvolt_per_K": {"900 K": -461}, "undoped_seebeck_coefficient_by_axis_microvolt_per_K": {"a": {"900 K": -99}, "c": {"900 K": -821}}, "undoped_conductivity_over_relaxation_time_1e18_per_ohm_m_s": {"900 K": 0.0012}, "undoped_conductivity_over_relaxation_time_by_axis_1e18_per_ohm_m_s": {"a": {"900 K": 0.0011}, "c": {"900 K": 0.0013}}, "undoped_carriers_of_each_sign_per_cm3": {"900 K": 1.2e+16}, "fermi_level_above_the_conduction_band_bottom_eV": {"300 K": [-0.08, -0.02, 0.07, 0.28], "600 K": [-0.22, -0.1, 0.04, 0.27], "900 K": [-0.39, -0.21, -0.02, 0.25]}, "conductivity_mass_in_electron_masses": {"300 K": [0.36, 0.36, 0.37, 0.49], "600 K": [0.39, 0.39, 0.4, 0.51], "900 K": [0.43, 0.43, 0.44, 0.53]}, "seebeck_mass_in_electron_masses": {"300 K": [0.96, 0.96, 0.99, 1.5], "600 K": [1.1, 1.1, 1.1, 1.5], "900 K": [1.2, 1.2, 1.2, 1.5]}, "highest_power_factor_over_relaxation_time_1e10_W_per_m_K2_s": {"300 K": 11, "600 K": 39, "900 K": 75}, "doping_at_that_power_factor_per_cm3": {"300 K": 6e+20, "600 K": 7e+20, "900 K": 1e+21}, "seebeck_coefficient_at_that_power_factor_microvolt_per_K": {"300 K": -55, "600 K": -100, "900 K": -120}, "with_a_coefficient_of_at_least_100_microvolt_per_K": {"highest_power_factor_over_relaxation_time_1e10_W_per_m_K2_s": {"300 K": 11}, "doping_at_that_power_factor_per_cm3": {"300 K": 1e+20}, "seebeck_coefficient_at_that_power_factor_microvolt_per_K": {"300 K": -122}}, "gap_of_these_bands_eV": 1.48}, "ground_state": {"method": "r²SCAN", "program": "dft", "energy_above_hull_meV_per_atom": 0, "magnetic_order": "none"}, "notes_on_the_results": {"notes": ["The bands are r²SCAN's, corrected by a fit to HSE06's own levels at 67 k-points. Near the edges the fit misses a point that is left out of it by about 5 meV, on average.", "The bands have a gap of 1.48 eV, against a gap of 0.70 eV in r²SCAN with spin–orbit coupling.", "Within 0.3 eV of their bottom, the conduction bands have minima at a point near k = (0.25, 0, 0.5) (4 valleys) and at M (one valley, 0.18 eV higher). Here k is in the reciprocal axes of the conventional cell. Valleys with a barrier of under 15 meV between them count as one.", "The undoped values hang on the gap, and the coefficient above all on the assumption that electrons and holes have the same relaxation time. At 900 K they hold only for a perfect crystal, since a real one's defects can outnumber so few carriers. At 300 and 600 K the gap is too wide for the sums to give them.", "The highest power factor is sought among the dopings of 10¹⁷ to 10²¹ per cm³ that give the coefficient the carriers' own sign, and leave the Fermi level within 0.5 eV of the gap. At 300 K its coefficient is under 100 μV/K in size, so the carriers' own conduction of heat would leave a poor thermoelectric.", "The remaining notes are on the crystal's structure and ground state.", "Learned potentials relaxed some other structures of this formula and put them higher, and DFT didn't calculate them, so one may still be lower.", "At its size, the gap in r²SCAN is typically 20 to 40% too narrow, by our tests, and can be under half the real one."]}, "run_times": {"this_property": ["r²SCAN+SOC single point with band energies, 4 runs (4 atoms, 294 k-points): from 10 s (bands at 13 k-points) to 17 s (bands at 30 k-points) on 4 vCPUs, summing to 55 s.", "r²SCAN+SOC single point with band energies, 2 runs (4 atoms, 294 k-points): 10 s (bands at 138 k-points) and 14 s (bands at 176 k-points) on 16 vCPUs (AMD EPYC).", "Gaussian-process model of a hybrid's correction to the bands, 3 runs: 1 to 2 s each on 4 vCPUs (AMD EPYC), summing to 4 s.", "HSE06+SOC single point with band energies, 2 runs (4 atoms, 108 k-points, light settings): 2.9 min (bands at 20 k-points) and 3.9 min (bands at 27 k-points) on 16 vCPUs (AMD EPYC).", "BoltzTraP2, band interpolation and Boltzmann transport (4 atoms, 4 bands, 347 irreducible k-points): 5 s on 4 vCPUs (AMD EPYC).", "BoltzTraP2, band interpolation and search for valleys (4 atoms, 4 bands, 347 irreducible k-points): 4 s on 4 vCPUs (AMD EPYC).", "Together these used 2.0 vCPU-hours."]}}